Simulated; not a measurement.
{"formula": "In4Ga5Sn", "space_group": "P4/nmm", "property": "optical response and colour of a metal", "method": {"name": "r²SCAN", "program": "dft", "known_error": "In our tests on 21 metals, its reflectance near 633 nm missed the measured one by 4 percentage points in the median, but by 19 to 28 in copper, TiN and AuAl₂, and in an earlier test by 38 in VN."}, "notes": ["The spectrum is that of independent particles, without local fields or spin–orbit coupling. The free electrons' damping isn't calculated, but taken as 0.1 eV. The transitions between bands are smeared by 0.1 eV, and their lifetimes, which would smooth peaks and dips, are left out.", "A reflectance is a flat surface's at normal incidence, and the colour is that of its mirror reflection in daylight. They and ε are means over polarisations. The film is free-standing and has that mean ε, and the sunlight is AM1.5G. The sphere is far smaller than the wavelength, and a value for a range is a mean over photon energy.", "The lowest plasmon is taken as the first energy at which ε₁ rises through zero with an ε₂ under 2, or under 5 if that zero is sharp. The strongest peak of energy loss can lie far higher. Over 8 eV ε₁ often grazes zero, so the plasmon can be many eV wide, and another zero could have counted. Its energy hasn't been tested against measurement.", "The remaining notes are on the crystal's structure and ground state.", "r²SCAN puts grey tin, the reference for Sn, about 0.1 eV per atom too far below white tin, the metal (against the real difference in Mehl et al., arXiv:2010.07168). So a metal's formation energy can be about 0.1 eV too high for each Sn atom, as our fit to measured intermetallics also finds, with a wide scatter. That changes its energy above the hull only where elemental Sn is a competing phase."], "structure": {"origin_choice": 2, "cell": {"a": 8.773, "c": 5.996}, "sites": [["In", "8i", 0.25, 0.512, 0.4709], ["Ga", "2c", 0.25, 0.25, 0.7612], ["Ga", "8j", 0.0948, 0.0948, 0.068], ["Sn", "2a", 0.75, 0.25, 0]], "relaxed_in": "r²SCAN", "starting_structure": "a calculated one from the Alexandria database"}, "values": {"unscreened_plasma_energy_of_free_electrons_eV": 5.74, "least_unscreened_plasma_energy_over_polarisations_eV": 5.69, "polarisation_of_plasmon_and_onset": "none, as they are those of the mean ε", "lowest_plasmon_eV": 12.5, "interband_onset_eV": null, "reflectance_percent": {"450 nm": 81, "550 nm": 82, "633 nm": 83, "650 nm": 83}, "permittivity_at_633_nm": {"ε1": -35, "ε2": 27}, "interband_ε2": {"0.5 eV": 170, "0.75 eV": 105, "1 eV": 95, "1.25 eV": 69, "1.5 eV": 52, "2 eV": 25, "3 eV": 9.7, "5 eV": 2.4}, "plasmonic_quality_−ε1/ε2_at_633_nm": 1.3, "colour_CIELAB": {"L*": 93, "a*": 0, "b*": 1, "C*": 1}, "sunlight_absorbed_by_an_opaque_piece_percent": 18, "daylight_through_a_10_nm_film_percent": 13, "width_of_hyperbolic_range_eV": 0.0, "absorption_of_a_small_sphere_in_water_um2_per_um3": {"400 to 700 nm": 6.3, "700 to 1350 nm": 1.6}, "mean_interband_ε2_from_800_to_2500_nm": 92}, "ground_state": {"method": "r²SCAN", "program": "dft", "energy_above_hull_meV_per_atom": 82, "magnetic_order": "none"}, "notes_on_the_results": {"notes": ["The free electrons' plasma energy is 5.74 eV (5.7 across c and 5.9 along c). With the transitions between bands, the lowest plasmon lies at 12.50 eV, where the mean ε₁ rises through zero and ε₂, with the free electrons' part, is 0.14.", "The mean ε₂ of the transitions between bands is already over 1 at 0.3 eV, the lowest energy that is looked at, so no onset is given. A clear window, in which it stays under 1 just above the plasmon, is looked for only where the plasmon lies under 5 eV.", "At 633 nm, depending on the polarisation, it reflects 84% across c and 81% along c, a contrast of 3 points.", "The absorption of a small sphere of it in water has no strong, clear peak between 0.5 and 5 eV, but rises to 75 μm² per μm³ by 5 eV. The sphere's plasmon needs ε₁ near −3.5 and a small ε₂.", "The remaining notes are on the crystal's structure and ground state.", "The crystal's relaxation began in space group Pmmn with 20 atoms in the primitive cell, and ended within 0.03 Å of the higher symmetry of space group P4/nmm."]}, "run_times": {"this_property": ["r²SCAN single point with independent-particle optics (20 atoms, 128 k-points, 263 bands, k·p interpolation between the k-points): 83 s on 16 vCPUs (Intel Xeon)."]}}